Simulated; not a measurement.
{"formula": "MgZrO3", "space_group": "R-3", "property": "electronic permittivity and Born charges", "method": {"name": "HSE06 perturbation theory, with the ions held, on the structure from r²SCAN", "program": "dft", "known_error": "In our tests of HSE06 on 19 crystals without moments, the electronic permittivity was typically 2% from the measured one, and at worst 35% too low."}, "notes": ["The indices and the reflectance, at normal incidence, hold well below the gap and above the vibrations, and the polarisability is by Clausius and Mossotti's relation. A single permittivity is a mean over directions, and the single index and the reflectance follow from the mean electronic permittivity. The principal indices are listed lowest first, and the birefringence is their spread.", "Tensors have x along a and y in the plane of a and b, and a Born tensor is that of the atom at its site's listed position, with a row for each direction of the field.", "The structure's stability wasn't tested in HSE06.", "The remaining notes are on the crystal's structure and ground state.", "The gap in r²SCAN is typically 20 to 30% too narrow, by our tests."], "caution": "The crystal's structure or ground state is in some doubt; see the notes after the results.", "structure": {"cell": {"a": 5.335, "c": 14.124}, "sites": [["Mg", "6c", 0, 0, 0.1456], ["Zr", "6c", 0, 0, 0.3588], ["O", "18f", 0.0034, 0.3013, 0.251]], "relaxed_in": "r²SCAN", "starting_structure": "a calculated one from the Alexandria database"}, "values": {"electronic_permittivity": 3.69, "refractive_index": 1.92, "principal_refractive_indices": [1.828, 1.967, 1.967], "birefringence": 0.14, "reflectance_below_the_gap": 0.1, "electronic_polarisability_Å3_per_formula_unit": 6.55, "electronic_permittivity_tensor": [[3.87, 0, 0], [0, 3.87, 0], [0, 0, 3.34]], "born_charges_e": [{"site": "Mg", "mean": 2.31, "tensor": [[2.2, 0.05, 0], [-0.05, 2.2, 0], [0, 0, 2.52]]}, {"site": "Zr", "mean": 4.71, "tensor": [[5.26, 0.02, 0], [-0.02, 5.26, 0], [0, 0, 3.61]]}, {"site": "O", "mean": -2.34, "tensor": [[-1.83, -0.22, -0.47], [-0.17, -3.15, -0.08], [-0.47, -0.15, -2.04]]}]}, "ground_state": {"method": "r²SCAN", "program": "dft", "energy_above_hull_meV_per_atom": 70, "magnetic_order": "none"}, "notes_on_the_results": {"notes": ["The remaining notes are on the crystal's structure and ground state.", "Another structure of this formula, one from Alexandria in space group R3c, lies 23 meV per atom below the crystal."]}, "run_times": {"this_property": ["HSE06 single point (10 atoms, 25 k-points): 6 s on 16 vCPUs (AMD EPYC).", "HSE06 DFPT permittivity and Born charges with their ground state (10 atoms, 25 k-points, further k-points of its own for the field's response): 20 s on 16 vCPUs (AMD EPYC).", "Together these used 6.9 vCPU-minutes."]}}